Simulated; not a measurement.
{"formula": "Ba4Pt2Au5", "space_group": "P2/m", "property": "orbital make-up of the electronic states", "method": {"name": "r²SCAN, with Löwdin's projections of the states", "program": "our DFT code", "known_error": "In our tests on 61 crystals, our DFT code and VASP agreed within 0.05 eV on a centre and 1 point on a share nine times in ten, but another choice of orbitals often changes a share by 10 to 60% of itself, and typically moves a centre by 0.1 eV, or by 0.3 for an early metal's d and 0.7 for a metal's p."}, "notes": ["Our DFT code projects the states on free atoms' orbitals, made orthogonal by Löwdin's method, and our own script averages over energy, so counts and shares are approximate.", "A shell's centre is the mean energy of the middle 80% of its filled states, over all its element's atoms, and its marks are the means around their 10% and 90% points. Its count includes its share of the bonds, so a formally empty shell has one too.", "Energies are from the Fermi level, and states are counted down to −12 eV, or −17 for Ba 5p. A shell may have gaps between its marks, so its centre is a mean and needn't be a level. Weight in a distant band can pull a mark far out, and the centre too.", "Densities of states are of both spins, and are converged to about 5%, except beside narrow peaks and in dips. Those at the Fermi level are averaged over about 0.1 eV, so beside a steep edge they take in its tail.", "The empty d shell of Ba is projected on for the shares, and not for the counts.", "The d shell of Ba is wide enough to take in part of the neighbours' states, so its weight at the Fermi level can be too high.", "These states are calculated without spin–orbit coupling, which would split Au 5d, Ba 5p and Pt 5d."], "caution": "Some of these results are doubtful; see the notes after them.", "values": {"filled_shells": {"Ba 5p": {"electrons_per_atom": 6.0, "centre_eV": -13.77, "lower_mark_eV": -14.0, "upper_mark_eV": -13.4}, "Pt 5d": {"electrons_per_atom": 9.4, "centre_eV": -2.59, "lower_mark_eV": -4.5, "upper_mark_eV": -1.3}, "Au 5d": {"electrons_per_atom": 9.8, "centre_eV": -4.33, "lower_mark_eV": -5.2, "upper_mark_eV": -3.2}}, "states_at_the_fermi_level_per_eV_per_atom": 0.25, "mean_states_per_eV_per_atom_in_ranges_from_the_fermi_level": {"−1.5 to 0 eV": 0.38, "−0.3 to 0 eV": 0.2, "0 to 0.3 eV": 0.38, "0 to 1.5 eV": 0.53}, "shares_at_the_fermi_level_percent": {"Ba 5d": 38, "Pt 5d": 15, "Au 5d": 8, "the rest": 40}, "states_at_the_fermi_level_per_eV_per_atom_of_its_element": {"Ba 5d": 0.26, "Pt 5d": 0.21, "Au 5d": 0.043}}, "structure": {"cell": {"a": 7.705, "b": 4.381, "c": 9.397, "beta": 93.62}, "sites": [["Ba", "2m", 0.247, 0, 0.3859], ["Ba", "2m", 0.2852, 0, 0.8576], ["Pt", "2n", 0.4506, 0.5, 0.6324], ["Au", "1b", 0, 0.5, 0], ["Au", "2n", 0.0927, 0.5, 0.6326], ["Au", "2n", 0.3314, 0.5, 0.1301]], "relaxed_in": "r²SCAN", "starting_structure": "a calculated one from the Alexandria database"}, "ground_state": {"method": "r²SCAN", "program": "our DFT code", "energy_above_hull_meV_per_atom": 68, "magnetic_order": "none"}, "notes_on_the_results": {"notes": ["Within 1.5 eV of the Fermi level the density of states, per eV and atom and averaged over about 0.1 eV, is highest (0.81) at +1.15 eV. Within 1.5 eV of the Fermi level it is lowest (0.16) at −0.35 eV.", "The rest of the states lies in shells that aren't named, such as most elements' outer s, or in no orbital, as between the atoms. At the Fermi level it is so large that the named shells are a poor description. Most metals' empty p shells aren't projected on, so their neighbours' counts and shares take in part of that weight."]}, "run_times": {"this_property": ["Our DFT code, r²SCAN single point with density of states, 2 runs (11 atoms, 160 k-points, 945-point k-mesh for the density of states): 44 to 46 s each on 16 vCPUs (AMD EPYC).", "Of these, the runs added for the analysis of the shells (methods run: r²SCAN) used 12 vCPU-minutes.", "Of these, the runs added for the analysis of the Fermi level (methods run: r²SCAN) used 12 vCPU-minutes.", "A calculation may also rest on runs that weren't added for it."]}}